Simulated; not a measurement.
{"formula": "LiSrNpO5", "space_group": "C2/c", "property": "orbital make-up of the electronic states", "method": {"name": "r²SCAN, with Löwdin's projections of the states", "program": "our DFT code", "known_error": "In our tests on 61 crystals, our DFT code and VASP agreed within 0.05 eV on a centre and 1 point on a share nine times in ten, but another choice of orbitals often changes a share by 10 to 60% of itself, and typically moves a centre by 0.1 eV, or by 0.3 for an early metal's d and 0.7 for a metal's p."}, "notes": ["Our DFT code projects the states on free atoms' orbitals, made orthogonal by Löwdin's method, and our own script averages over energy, so counts and shares are approximate.", "A shell's centre is the mean energy of the middle 80% of its filled states, over all its element's atoms, and its marks are the means around their 10% and 90% points. Its count includes its share of the bonds, so a formally empty shell has one too.", "What a shell has below the lowest energy that is counted, as in the 2s bands of N, O and F, is left out, so its count can be short.", "Energies are from the valence-band top, and states are counted down to −12 eV. A shell may have gaps between its marks, so its centre is a mean and needn't be a level. Weight in a distant band can pull a mark far out, and the centre too.", "In reality the 5f states of Np are much changed by spin–orbit coupling and by correlation, which are left out, so their figures are only a rough guide.", "The shares of the highest filled and the lowest empty state are means over any states that are degenerate with them. Those within 0.3 eV can differ, since a flatter band nearby can outweigh that state.", "The rest of the states lies in shells that aren't named, such as most elements' outer s, or in no orbital, as between the atoms. Most metals' empty p shells aren't projected on, so their neighbours' counts and shares take in part of that weight.", "The empty d shell of Sr is projected on for the shares, and not for the counts.", "The d shells of Sr and Np are wide enough to take in part of the neighbours' states, so their weight in the filled states can be too high.", "The remaining notes are on the crystal's structure and ground state.", "Where empty 5f levels set the gap, that in r²SCAN can be far narrower than a hybrid functional's, and we haven't tested it against measurement.", "With spin–orbit coupling a gap in r²SCAN is usually too narrow, so it needn't be nearer the real one than the gap without."], "structure": {"cell": {"a": 7.002, "b": 9.461, "c": 8.068, "beta": 116.14}, "sites": [["Li", "4e", 0, 0.0579, 0.25], ["Sr", "4e", 0, 0.4204, 0.25], ["Np", "4c", 0.25, 0.25, 0], ["O", "4e", 0, 0.677, 0.25], ["O", "8f", 0.0483, 0.2001, 0.0918], ["O", "8f", 0.2479, 0.4444, 0.0898]], "relaxed_in": "r²SCAN", "starting_structure": "a calculated one from the Alexandria database"}, "values": {"filled_shells": {"Np 6d": {"electrons_per_atom": 1.7, "centre_eV": -3.42, "lower_mark_eV": -4.0, "upper_mark_eV": -2.4}, "Np 5f": {"electrons_per_atom": 3.5, "centre_eV": -2.14, "lower_mark_eV": -3.1, "upper_mark_eV": -0.6}, "O 2p": {"electrons_per_atom": 4.7, "centre_eV": -2.19, "lower_mark_eV": -3.7, "upper_mark_eV": -0.6}}, "shares_within_0.3_eV_of_the_valence_band_top_percent": {"O 2p": 76, "Np 5f": 14, "Sr 4d": 1, "the rest": 8}, "shares_within_0.3_eV_of_the_conduction_band_bottom_percent": {"Np 5f": 99, "O 2p": 1}, "shares_of_the_highest_filled_state_percent": {"O 2p": 73, "Np 5f": 17, "the rest": 9}, "shares_of_the_lowest_empty_state_percent": {"Np 5f": 99, "O 2p": 1}}, "ground_state": {"method": "r²SCAN", "program": "our DFT code", "energy_above_hull_meV_per_atom": 44, "magnetic_order": "none"}, "run_times": {"this_property": ["Our DFT code, r²SCAN single point with density of states, 2 runs (16 atoms, 100 k-points, 968-point k-mesh for the density of states): 28 to 41 s each on 16 vCPUs (Intel Xeon).", "Of these, the runs added for the analysis of the shells (methods run: r²SCAN) used 7.5 vCPU-minutes.", "Of these, the runs added for the analysis of the band edges (methods run: r²SCAN) used 11 vCPU-minutes.", "A calculation may also rest on runs that weren't added for it."]}}